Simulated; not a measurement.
{"formula": "C2P4O4S4F4", "space_group": "P2/c", "property": "band gap", "method": {"name": "HSE06, without phonons or spin–orbit coupling, but for the values that name the coupling", "program": "dft", "known_error": "In our tests on crystals of molecules or rare-gas atoms, HSE06's gap was 2 to 4.6 eV narrower than our G₀W₀'s and 3.8 narrower than one measured band gap, though 0.3 above one edge of absorption."}, "notes": ["Coordinates of k are in the reciprocal axes of the conventional cell."], "structure": {"cell": {"a": 8.189, "b": 6.322, "c": 13.625, "beta": 114.84}, "sites": [["C", "4g", 0.2693, 0.2384, 0.3206], ["P", "4g", 0.1279, 0.4138, 0.365], ["P", "4g", 0.1324, 0.0643, 0.2029], ["O", "2e", 0, 0.5192, 0.25], ["O", "2e", 0, 0.9586, 0.25], ["O", "4g", 0.0038, 0.2394, 0.1191], ["S", "4g", 0.2455, 0.398, 0.9794], ["S", "4g", 0.2545, 0.1215, 0.6497], ["F", "4g", 0.3726, 0.1139, 0.4045], ["F", "4g", 0.3767, 0.3621, 0.2919]], "relaxed_in": "r²SCAN+rVV10", "starting_structure": "a measured one from the Crystallography Open Database"}, "values": {"band_gap_eV": 4.96, "gap_type": "indirect", "valence_top_at": "zone-boundary point k = (0, 0.5, 0)", "conduction_bottom_at": "Γ", "least_direct_gap_eV": 5.1, "least_direct_gap_at": "zone-boundary point k = (0, 0.5, 0)", "band_gap_with_spin_orbit_eV": 4.96}, "ground_state": {"method": "r²SCAN+rVV10", "program": "dft", "energy_above_hull_meV_per_atom": 358, "band_gap_eV": 4.2, "magnetic_order": "none"}, "notes_on_the_results": {"notes": ["Spin–orbit coupling doesn't change the gap in r²SCAN on this structure, and so is taken not to change HSE06's."]}, "run_times": {"this_property": ["HSE06 single point with band energies (36 atoms, 12 k-points, bands at 8 k-points): 52 s on 16 vCPUs (Intel Xeon).", "r²SCAN single point (36 atoms, 18 k-points): 33 s on 4 vCPUs (Intel Xeon).", "r²SCAN single point (36 atoms, 60 k-points): 20 s on 16 vCPUs (Intel Xeon).", "r²SCAN single point with band energies, 2 runs (36 atoms, 18 k-points): 13 s (bands at 45 k-points) and 16 s (bands at 10 k-points) on 16 vCPUs.", "r²SCAN+SOC single point with band energies (36 atoms, 18 k-points, with a search for the band edges over many further k-points): 82 s on 16 vCPUs (Intel Xeon).", "Together these used 51 vCPU-minutes.", "Of these, the runs added for a study of the band edges with spin–orbit coupling (methods run: r²SCAN, r²SCAN+SOC) used 37 vCPU-minutes.", "A calculation may also rest on runs that weren't added for it."]}}